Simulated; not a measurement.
{"formula": "CsCuF3", "space_group": "I4/mcm", "property": "band gap", "method": {"name": "HSE06, without phonons or spin–orbit coupling", "program": "dft", "known_error": "In our tests on 44 magnetic insulators of 3d metals, HSE06 missed the measured gap, mostly an edge of absorption, by 0.7 eV on average, and was usually too wide."}, "notes": ["Whether the gap is direct is judged in the zone of the magnetic cell, which is twice as large as the crystal's primitive cell and folds its bands.", "Excitations within a partly filled d shell can absorb light far below this gap.", "The remaining notes are on the crystal's structure and ground state.", "r²SCAN can choose the wrong magnetic order, or give one to a crystal that really has none."], "values": {"band_gap_eV": 4.91, "gap_type": "direct", "least_direct_gap_eV": 4.91, "sizes_of_the_largest_moments_within_atomic_spheres_μB": {"Cu": 0.79}}, "structure": {"cell": {"a": 6.445, "c": 7.874}, "sites": [["Cs", "4a", 0, 0, 0.25], ["Cu", "4d", 0, 0.5, 0], ["F", "4b", 0, 0.5, 0.25], ["F", "8h", 0.2031, 0.7031, 0]], "relaxed_in": "r²SCAN", "starting_structure": "a calculated one, made by putting other elements into a structure from the Materials Project or the Crystallography Open Database and relaxing it with the learned potential PET-OMat"}, "ground_state": {"method": "r²SCAN", "program": "dft", "energy_above_hull_meV_per_atom": 0, "band_gap_eV": 1.94, "magnetic_order": "antiferromagnetic"}, "run_times": {"this_property": ["HSE06 single point with band energies (20 atoms, 32 k-points, bands at 1 k-point, spin-polarised): 41 s on 16 vCPUs (Intel Xeon)."]}}